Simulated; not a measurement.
{"material": "amorphous SiO₂/largely crystalline HfO₂ with an oxide layer of P", "family": "dipole layers between amorphous silica and largely crystalline hafnia", "design": {"dopant": "P", "codopant": null, "share": 50}, "added_cations_1e14_per_cm2": {"P": 7.26}, "method": "Learned potentials made this structure. NEP89 quenched the two films, and PET-MAD relaxed them, and then, with every mass set to 25 u, melted the middle of the stack at 5000 K, held it at 3200 K for 4.5 ps, cooled it to 1400 K in 9 ps and then to 100 K, and relaxed it. r²SCAN at 500 eV (PAW, Γ point, dipole correction) then relaxed it for up to 12 steps, towards 0.12 eV/Å. Atoms tagged 0 stayed where the potentials put them, and those tagged 2 moved as one body. The undoped stacks' and crystalline oxides' values were calculated beforehand in the DFT code, with the same PAW files. A threshold shift is the vacuum step of a blank, which is the same stack with a layer of HfO₂, less this stack's. In trials with P alone, no chain of bonds joined the silica to the hafnia in 3 of 16 cells. The shift of such a cell is that of two separate faces with the oxide between them, and not of a bonded gate stack.", "check_against_measurements": "This method missed its check: for six elements, differences between mean shifts were 0.32 V off, where 0.25 was allowed and predicting no change gives 0.44. That supports a large change's direction, and not its size. The other quantities are unchecked. No measured shift was compared for P.", "limits": "There is no silicon channel, gate metal or fixed charge, and the layer was put at the interface by hand. The potentials have no explicit long-range electrostatics. PET-MAD's energies favour large dipoles more than r²SCAN's do, so it probably exaggerates differences between layers. The slab's free faces can set its gap. The melt's height is fixed by an assumed volume for each oxide, which the added thickness mostly repeats.", "note": "This is one small glass. Its step scatters from glass to glass by 0.6 to 1.2 V, depending on the layer, so only the mean of many is a prediction. A state's shares are as the DFT code divides it among the atoms, and another division would give other shares.", "zero_of_the_shifts": "The blank only adds HfO₂ to HfO₂, which should shift nothing, yet its vacuum step lies 0.26 ± 0.05 V from that of the stack with no layer, for an unknown cause. So the zero of these shifts is unsure by about that much, and those from the blank were mostly more negative than the measured ones.", "threshold_shift_of_all_cells_V": {"mean": -0.386, "standard_error": 0.126, "cells": 123, "mean_from_the_stack_with_no_layer": -0.117}, "r2SCAN": {"vacuum_step_hafnia_less_silica_eV": 0.602, "slab_gap_eV": 3.425, "highest_filled_state_shares": {"Si": 0.0, "O": 0.94, "Hf": 0.05, "P": 0.0}, "lowest_empty_state_shares": {"Si": 0.25, "O": 0.71, "Hf": 0.02, "P": 0.02}, "threshold_shift_V": -2.146, "largest_force_left_eV_per_angstrom": 0.104, "dopants": {"P": {"effective_coordination_number": 3.87, "oxygen_bond_angstrom": 1.534, "share_of_its_oxygens_on_Si": 0.14, "share_of_its_oxygens_on_Hf": 0.68}}, "Si_O_Si_bridges": 45, "oxygens_on_one_Si": 6, "O_O_bonds": 0}, "structure_from_the_learned_potentials": {"cell_angstrom": [10.5, 10.5, 30.0], "elements": "Si O Si Si Si O O O O Si O O Si O O O O O Si O O Si O O Si Si O Si O Si O O O O Si O O Si O Si O O O Si Si O Si Si Si O Si O O O Si O O O O O O O O Si O O O O O Si O O Hf O Hf O O O O O O Hf O O O Hf Hf O Hf O O Hf Hf Hf O O Hf O Hf O O Hf Hf Hf O Hf O O O Hf O O Hf Hf Hf O O O O O O Hf O O Hf O O O O O O O O O O Hf O O Hf Hf O O O O P O O O O O O O P P P O O O O O P P O P O O O P O O O O", "tags": "0000100111000100000111001101100111011011100001101100001110011011110010002212121222122121222221112111211221222211221221211221112222211111121111111111111111111111111111111111", "positions_angstrom": [[8.664, 9.329, 6.075], [10.185, 8.838, 6.014], [7.684, 6.596, 5.928], [7.259, 2.282, 8.354], [6.659, 7.869, 11.42], [2.057, 10.131, 5.996], [5.978, 1.662, 7.56], [2.549, 6.214, 11.2], [3.497, 8.531, 12.881], [2.828, 2.39, 8.869], [9.453, 3.037, 5.081], [3.985, 9.291, 7.471], [4.941, 5.082, 6.101], [10.001, 10.279, 9.543], [10.035, 4.465, 7.33], [1.264, 8.725, 8.06], [8.048, 9.364, 7.595], [1.68, 3.224, 8.127], [7.469, 8.053, 8.394], [3.79, 0.439, 12.036], [3.64, 7.21, 9.178], [2.371, 0.864, 11.382], [6.226, 5.941, 5.585], [8.746, 0.332, 5.465], [5.228, 4.25, 8.934], [4.01, 6.354, 10.501], [8.416, 2.32, 7.238], [9.173, 0.918, 10.36], [4.27, 3.011, 8.784], [5.539, 1.998, 6.014], [4.389, 0.881, 5.744], [7.64, 6.982, 12.472], [0.565, 7.868, 10.232], [7.852, 1.38, 9.566], [3.386, 0.126, 6.785], [2.478, 2.152, 10.417], [0.599, 5.165, 9.728], [2.026, 5.938, 5.949], [9.632, 0.003, 14.048], [4.433, 9.439, 11.867], [6.767, 3.718, 8.956], [6.88, 1.986, 5.092], [7.811, 8.13, 5.327], [4.512, 8.522, 8.772], [0.859, 4.606, 8.244], [10.071, 2.228, 10.798], [0.125, 2.491, 12.332], [1.22, 8.806, 6.438], [0.992, 6.4, 10.707], [4.695, 4.92, 10.285], [9.922, 4.499, 5.701], [8.8, 5.603, 5.306], [1.813, 5.718, 7.549], [5.887, 7.891, 8.254], [0.33, 5.504, 13.324], [8.728, 8.262, 14.221], [7.186, 0.83, 13.848], [4.932, 5.23, 7.705], [3.539, 5.602, 5.483], [1.855, 10.108, 10.471], [8.663, 0.248, 11.795], [0.9, 5.006, 5.185], [4.522, 9.348, 10.182], [0.815, 9.285, 9.528], [7.591, 8.05, 10.069], [1.598, 6.136, 14.038], [4.967, 3.49, 5.79], [1.839, 7.519, 5.695], [5.287, 7.019, 11.278], [8.409, 1.913, 5.667], [7.998, 6.759, 7.542], [3.024, 1.074, 8.029], [6.226, 5.226, 23.393], [7.338, 3.476, 23.102], [4.794, 6.746, 20.767], [10.059, 10.474, 22.905], [7.874, 4.206, 17.052], [7.668, 1.727, 24.916], [8.887, 5.13, 20.177], [4.86, 1.724, 24.869], [10.058, 3.469, 22.901], [3.562, 10.474, 24.492], [1.563, 7.088, 16.462], [2.09, 10.473, 23.1], [7.34, 10.479, 23.103], [9.857, 0.625, 17.48], [0.974, 1.724, 23.382], [6.197, 5.321, 21.363], [0.976, 8.724, 23.384], [2.418, 8.725, 24.914], [2.417, 1.726, 24.908], [8.814, 3.474, 24.49], [0.976, 5.222, 23.383], [9.925, 3.429, 20.593], [8.78, 1.597, 20.857], [8.486, 10.336, 18.761], [6.227, 8.728, 23.391], [4.758, 5.141, 19.302], [9.951, 6.924, 20.67], [6.348, 7.155, 19.493], [4.81, 10.477, 22.909], [2.449, 4.735, 19.802], [2.656, 7.788, 14.62], [8.813, 10.476, 24.492], [7.67, 5.225, 24.919], [2.242, 1.351, 19.801], [10.112, 1.725, 24.861], [4.86, 5.225, 24.867], [2.088, 6.974, 23.101], [6.224, 1.727, 23.392], [3.093, 9.401, 15.917], [9.043, 2.476, 18.549], [3.562, 6.973, 24.493], [3.56, 3.474, 24.492], [9.865, 10.25, 20.764], [10.057, 6.973, 22.901], [4.86, 8.724, 24.864], [3.451, 5.28, 21.371], [2.417, 5.224, 24.913], [0.701, 8.705, 14.502], [6.0, 1.796, 21.205], [8.816, 6.974, 24.492], [7.67, 8.73, 24.918], [0.896, 1.559, 21.295], [5.162, 3.648, 20.816], [3.467, 2.921, 19.923], [4.809, 6.974, 22.908], [10.112, 5.222, 24.858], [4.809, 3.474, 22.909], [2.089, 3.476, 23.096], [10.112, 8.719, 24.86], [4.58, 7.183, 15.178], [0.599, 8.68, 21.238], [5.556, 8.81, 21.327], [8.255, 6.802, 17.975], [7.49, 8.438, 18.563], [0.792, 5.216, 21.099], [7.338, 6.978, 23.108], [7.165, 1.459, 19.59], [6.922, 5.358, 18.638], [0.486, 0.373, 19.133], [8.666, 8.487, 20.419], [1.028, 3.274, 19.353], [9.4, 9.413, 16.289], [1.54, 7.346, 17.945], [7.014, 6.568, 14.864], [5.887, 10.152, 19.303], [2.516, 6.395, 18.637], [10.496, 6.261, 11.96], [9.146, 2.095, 16.198], [3.056, 0.569, 17.953], [6.066, 9.196, 12.163], [5.847, 7.052, 16.018], [4.749, 9.57, 20.22], [8.167, 6.849, 13.913], [6.715, 3.441, 19.46], [9.273, 2.194, 13.227], [9.283, 5.805, 14.074], [0.255, 7.229, 18.765], [3.708, 0.142, 20.554], [2.36, 10.06, 17.068], [8.171, 2.748, 17.215], [1.307, 1.386, 12.522], [8.502, 0.841, 13.256], [1.102, 0.254, 16.516], [3.999, 8.367, 19.636], [6.355, 8.323, 16.66], [9.847, 9.202, 14.858], [1.933, 8.889, 18.085], [5.792, 5.862, 16.921], [0.526, 3.938, 12.924], [6.987, 1.8, 17.449]]}, "structure_after_r2SCAN": {"cell_angstrom": [10.5, 10.5, 30.0], "elements": "Si O Si Si Si O O O O Si O O Si O O O O O Si O O Si O O Si Si O Si O Si O O O O Si O O Si O Si O O O Si Si O Si Si Si O Si O O O Si O O O O O O O O Si O O O O O Si O O Hf O Hf O O O O O O Hf O O O Hf Hf O Hf O O Hf Hf Hf O O Hf O Hf O O Hf Hf Hf O Hf O O O Hf O O Hf Hf Hf O O O O O O Hf O O Hf O O O O O O O O O O Hf O O Hf Hf O O O O P O O O O O O O P P P O O O O O P P O P O O O P O O O O", "tags": "0000100111000100000111001101100111011011100001101100001110011011110010002212121222122121222221112111211221222211221221211221112222211111121111111111111111111111111111111111", "positions_angstrom": [[8.664, 9.329, 6.075], [10.185, 8.838, 6.014], [7.684, 6.596, 5.928], [7.259, 2.282, 8.354], [6.743, 7.822, 11.388], [2.057, 10.131, 5.996], [5.978, 1.662, 7.56], [2.574, 6.197, 11.178], [3.61, 8.379, 12.755], [2.827, 2.384, 8.875], [9.453, 3.037, 5.081], [3.985, 9.291, 7.471], [4.941, 5.082, 6.101], [9.985, 10.225, 9.497], [10.035, 4.465, 7.33], [1.264, 8.725, 8.06], [8.048, 9.364, 7.595], [1.68, 3.224, 8.127], [7.469, 8.053, 8.394], [3.811, 0.365, 12.043], [3.643, 7.215, 9.179], [2.402, 0.801, 11.378], [6.226, 5.941, 5.585], [8.746, 0.332, 5.465], [5.219, 4.24, 8.931], [4.037, 6.35, 10.495], [8.416, 2.32, 7.238], [9.144, 0.838, 10.331], [4.265, 3.004, 8.75], [5.539, 1.998, 6.014], [4.389, 0.881, 5.744], [7.769, 6.906, 12.349], [0.558, 7.837, 10.223], [7.831, 1.345, 9.546], [3.386, 0.126, 6.785], [2.519, 2.103, 10.421], [0.598, 5.153, 9.724], [2.026, 5.938, 5.949], [9.812, -0.229, 13.854], [4.5, 9.387, 11.838], [6.764, 3.714, 8.95], [6.88, 1.986, 5.092], [7.811, 8.13, 5.327], [4.512, 8.522, 8.772], [0.859, 4.606, 8.244], [10.062, 2.124, 10.765], [0.113, 2.361, 12.303], [1.22, 8.806, 6.438], [1.018, 6.382, 10.704], [4.657, 4.885, 10.274], [9.922, 4.499, 5.701], [8.8, 5.603, 5.306], [1.813, 5.718, 7.549], [5.887, 7.891, 8.254], [0.403, 5.367, 13.278], [8.834, 8.084, 14.181], [7.33, 0.502, 13.94], [4.932, 5.23, 7.705], [3.539, 5.602, 5.483], [1.865, 10.07, 10.446], [8.635, 0.127, 11.732], [0.9, 5.006, 5.185], [4.565, 9.367, 10.152], [0.808, 9.255, 9.53], [7.656, 8.054, 10.034], [1.729, 5.891, 13.953], [4.967, 3.49, 5.79], [1.839, 7.519, 5.695], [5.389, 6.966, 11.174], [8.409, 1.913, 5.667], [7.998, 6.759, 7.542], [3.024, 1.074, 8.029], [6.683, 5.002, 23.153], [7.795, 3.252, 22.862], [5.226, 6.53, 20.552], [10.516, 10.249, 22.665], [8.298, 4.019, 16.812], [8.126, 1.502, 24.676], [9.314, 4.914, 19.904], [5.317, 1.499, 24.628], [10.515, 3.244, 22.661], [4.019, 10.249, 24.252], [1.852, 6.936, 16.286], [2.547, 10.248, 22.86], [7.797, 10.254, 22.863], [10.225, 0.45, 17.308], [1.432, 1.499, 23.142], [6.635, 5.092, 21.11], [1.433, 8.499, 23.144], [2.875, 8.5, 24.674], [2.874, 1.502, 24.668], [9.271, 3.249, 24.25], [1.433, 4.998, 23.143], [10.386, 3.222, 20.364], [9.225, 1.408, 20.624], [8.912, 10.13, 18.61], [6.684, 8.503, 23.151], [5.152, 4.929, 19.099], [10.377, 6.712, 20.491], [6.808, 6.92, 19.282], [5.267, 10.252, 22.668], [2.908, 4.524, 19.561], [2.841, 7.542, 14.516], [9.27, 10.251, 24.251], [8.128, 5.0, 24.679], [2.673, 1.147, 19.554], [10.569, 1.5, 24.621], [5.318, 5.0, 24.627], [2.545, 6.749, 22.861], [6.681, 1.502, 23.152], [3.386, 9.21, 15.646], [9.487, 2.304, 18.319], [4.02, 6.748, 24.253], [4.017, 3.249, 24.252], [10.295, 10.035, 20.544], [10.514, 6.748, 22.661], [5.317, 8.499, 24.624], [3.864, 5.074, 21.152], [2.874, 4.999, 24.673], [0.845, 8.45, 14.322], [6.446, 1.567, 20.966], [9.273, 6.749, 24.252], [8.127, 8.505, 24.678], [1.345, 1.329, 21.051], [5.594, 3.413, 20.59], [3.906, 2.701, 19.707], [5.266, 6.749, 22.668], [10.569, 4.997, 24.618], [5.266, 3.249, 22.669], [2.546, 3.251, 22.856], [10.569, 8.494, 24.62], [4.699, 6.885, 15.134], [1.03, 8.467, 20.994], [5.996, 8.6, 21.073], [8.63, 6.613, 17.654], [7.902, 8.225, 18.333], [1.217, 4.994, 20.854], [7.795, 6.753, 22.868], [7.604, 1.255, 19.362], [7.374, 5.144, 18.442], [0.903, 0.171, 18.902], [9.089, 8.245, 20.192], [1.483, 3.049, 19.117], [9.639, 9.25, 16.154], [1.918, 7.18, 17.773], [7.064, 6.38, 14.646], [6.322, 9.937, 19.047], [2.908, 6.205, 18.394], [10.563, 6.223, 11.97], [9.628, 1.949, 15.964], [3.42, 0.411, 17.649], [6.131, 9.14, 12.116], [6.013, 6.8, 15.918], [5.192, 9.34, 19.958], [8.266, 6.701, 13.801], [7.114, 3.213, 19.194], [9.278, 2.014, 13.195], [9.351, 5.635, 13.989], [0.638, 7.076, 18.576], [4.139, -0.09, 20.264], [2.699, 9.875, 16.825], [8.625, 2.571, 16.968], [1.318, 1.29, 12.496], [8.588, 0.621, 13.242], [1.411, 0.011, 16.284], [4.463, 8.133, 19.361], [6.538, 8.078, 16.518], [10.026, 8.996, 14.72], [2.364, 8.708, 17.883], [6.099, 5.584, 16.773], [0.506, 3.82, 12.808], [7.485, 1.569, 17.191]]}, "run_times": ["melt and quench of 2 cells with the learned potential PET-MAD, 64 runs (172 atoms): 2,562 to 6,478 s each on 4 vCPUs (AMD EPYC, Intel Xeon).", "r²SCAN relaxation, 127 runs (172 atoms): 106 to 929 s each on 16 vCPUs (AMD EPYC, Intel Xeon).", "HSE06 single point, 4 runs (172 atoms): 365 to 768 s each on 16 vCPUs (AMD EPYC, Intel Xeon)."]}